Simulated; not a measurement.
{"formula": "MgZr2Ge2", "space_group": "P4/mbm", "property": "relaxed structure and formation energy", "method": {"name": "r²SCAN", "program": "dft", "known_error": "On alloys and other crystals with few anions or none in our tests, it missed measured formation enthalpies by 0.05 eV per atom and volumes by 1.5% on average. Its competing phases and elements may have used any of our builds. Put on one zero, their energies agreed within 0.13 meV per atom in nine of ten, but about one magnetic run in fifty ended in another state."}, "notes": ["A learned potential took the relaxation's first steps, and DFT finished it. No distortion of lower symmetry was looked for, except any that an order of spins or orbitals brings, so the crystal may be unstable against one.", "The hull is built from a list of measured and predicted phases of these elements, in the same method. Most of those were relaxed by a learned potential and then loosely by DFT, which in a few left the potential's cell as it was.", "In our tests the cohesive energies of 22 transition metals missed by 0.4 eV per atom on average, and a compound carries its elements' errors in proportion.", "The states at the Fermi level are averaged over about 0.1 eV.", "The formation energy is relative to hcp Mg, ω-Zr (lower in r²SCAN than its usual form) and diamond Ge.", "Our list of phases has no other structure of this formula, so none was compared."], "values": {"formation_energy_eV_per_atom": -0.672, "energy_above_hull_meV_per_atom": 76, "cohesive_energy_eV_per_atom": 4.84, "band_gap_eV": 0.0, "states_at_fermi_level_per_eV_per_atom": 0.38, "unenhanced_sommerfeld_coefficient_mJ_per_K2_per_mol_of_atoms": 0.89, "density_g_per_cm3": 6.1, "volume_Å3_per_atom": 19.15, "magnetic_order": "none", "dimensions_of_bonding": 3, "is_polar": false, "nearest_neighbours_Å": {"Ge–Ge": 2.76, "Mg–Ge": 2.76, "Zr–Ge": 2.76}, "neighbours": {"Mg": "4 Ge at 2.76 Å and 8 Zr at 3.27 Å [distorted cuboctahedron]", "Zr": "6 Ge (2 at 2.76 and 4 at 2.86 Å), 4 Mg at 3.27 Å and 7 Zr (1 at 3.28, 4 at 3.76 and 2 at 3.79 Å)", "Ge": "1 Ge at 2.76 Å, 2 Mg at 2.76 Å and 6 Zr (2 at 2.76 and 4 at 2.86 Å)"}, "shortest_distances_of_other_pairs_Å": {"Mg–Mg": 3.79}, "lowest_mixture_of_other_formulas": [{"formula": "Zr5Ge4", "space_group": "P4_12_12", "share_of_atoms": 0.72, "formation_energy_eV_per_atom": -0.921, "structure_is_from": "the Materials Project"}, {"formula": "Mg2Ge", "space_group": "Fm-3m", "share_of_atoms": 0.24, "formation_energy_eV_per_atom": -0.351, "structure_is_from": "the Materials Project"}, {"formula": "Mg", "share_of_atoms": 0.04}], "energy_above_that_mixture_meV_per_atom": 76}, "structure": {"cell": {"a": 7.108, "c": 3.791}, "sites": [["Mg", "2a", 0, 0, 0], ["Zr", "4h", 0.1632, 0.6632, 0.5], ["Ge", "4g", 0.3629, 0.8629, 0]], "relaxed_in": "r²SCAN", "before_relaxation": {"source": "a calculated one from the Alexandria database", "space_group": "P4/mbm", "cell": {"a": 7.127, "c": 3.817}, "sites": [["Mg", "2a", 0, 0, 0], ["Zr", "4h", 0.1634, 0.6634, 0.5], ["Ge", "4g", 0.3636, 0.8636, 0]]}}, "notes_on_the_results": {"notes": ["No lower state came from starting with parallel or opposed spins. The first, coarse run had moments, which died in the relaxation."]}, "run_times": {"relaxation_and_ground_state": ["The learned potential PET-MAD, first guess at the structure, which DFT may not use (10 atoms): 9 s on 4 vCPUs (Intel Xeon).", "r²SCAN single point, 9 runs (10 atoms): from 8 s (160 k-points, light settings) to 29 s (160 k-points, spin-polarised, light settings) on 4 vCPUs (AMD EPYC), summing to 2.2 min.", "r²SCAN single point, 3 runs (20 atoms, 96 k-points, spin-polarised, light settings): 9 to 12 s each on 16 vCPUs (AMD EPYC), summing to 32 s.", "r²SCAN relaxation, 2 runs (10 atoms, 192 k-points, spin-polarised, 7 steps): 17 to 18 s each on 16 vCPUs (AMD EPYC).", "r²SCAN single point with band energies (10 atoms, 224 k-points, bands at 138 k-points): 8 s on 16 vCPUs (AMD EPYC).", "Together these used 29 vCPU-minutes."]}}